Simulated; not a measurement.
{"formula": "Cr2O3", "space_group": "R-3c", "property": "the phonon spectrum, its stability, and the vibrational entropy and zero-point energy", "method": {"name": "harmonic phonons, starting from the crystal as relaxed in r²SCAN+U (U = 1 eV on Cr)", "program": "dft", "settings": {"functional": "PBEsol"}, "run_in": "PBEsol", "as_run": ["The crystal was first relaxed again in that method, from 9.71 to 9.29 Å³ per atom. Its largest moment there is 2.11 μB, where r²SCAN+U gave 2.40.", "The LO–TO splitting is from Born charges and ε∞ found by perturbation theory with PBEsol."], "by_quantity": ["standard entropy: PBEsol, harmonic, at 298 K, on the crystal relaxed again in that", "heat capacity: PBEsol, harmonic, at constant volume, at 298 K, on the crystal relaxed again in that", "highest phonon at Γ without LO–TO splitting: PBEsol, harmonic, on the crystal relaxed again in that"], "in_general": "Force constants come from frozen waves, after relaxing the crystal again if the functional is another, and the LO–TO splitting from Born charges. Anharmonicity is left out, so a structure that heat keeps stable can have imaginary modes. Soft modes depend strongly on the cell, and therefore on the functional. Nine in ten simple crystals' entropies lie within 6% of measured ones (76 tests; CRC Handbook; Robie and Hemingway, 1995). The DFT code gives the forces and Born charges. Our own scripts find the force constants and frequencies at the calculated wavevectors. phonopy interpolates between them, and the scripts sum over its modes."}, "notes": ["Dispersion: every mode's frequency in cm⁻¹ along three lines from Γ, in the reciprocal axes of the conventional cell, up to the wave that doubles the primitive cell. A point with * is interpolated. At ζ = 0 the modes have the field of a long wave along that line. On a superlattice under 10 Å across, a low mode with * can be off by half or more, as one was in HfVGe."], "structure": {"cell": {"a": 4.966, "c": 13.635}, "sites": [["Cr", "12c", 0, 0, 0.1525], ["O", "18e", 0.3057, 0, 0.25]], "relaxed_in": "r²SCAN+U (U = 1 eV on Cr)", "starting_structure": "a measured one from the Crystallography Open Database"}, "values": {"has_no_imaginary_phonon_by_PBEsol": true, "lowest_optical_phonon_at_Γ_(negative_if_imaginary)_by_PBEsol_in_cm⁻¹": 234, "highest_phonon_at_Γ_without_the_LO_shift_by_PBEsol_in_cm⁻¹": 643, "lowest_phonon_among_the_waves_that_double_the_cell_(negative_if_imaginary)_by_PBEsol_in_cm⁻¹": 121, "most_imaginary_phonon_(negative_or_0_if_there_is_none)_by_PBEsol_in_cm⁻¹": 0, "top_of_the_phonon_spectrum_by_PBEsol_in_cm⁻¹": 667, "mean_phonon_frequency_by_PBEsol_in_cm⁻¹": 406, "ratio_of_the_lowest_phonon_gap's_upper_edge_to_its_lower_(1_if_there_is_no_gap)_by_PBEsol": 1.1, "zero-point_energy_by_PBEsol_in_meV_per_atom": 75.5, "vibrational_entropy_at_298_K_by_PBEsol_in_J/(K·mol_of_atoms)": 14.5, "harmonic_heat_capacity_at_298_K_by_PBEsol_in_J/(K·mol_of_atoms)": 18.0}, "notes_on_the_results": {"notes": ["Harmonic phonons with PBEsol, by frozen waves at 4 distinct wavevectors, interpolated by phonopy from a superlattice that is at least 9 Å across. The crystal was first relaxed again in that method, from 9.71 to 9.29 Å³ per atom. Its largest moment there is 2.11 μB, where r²SCAN+U gave 2.40. The LO–TO splitting is from Born charges and ε∞ found by perturbation theory with PBEsol.", "Structure in PBEsol: {\"group\": \"R-3c\", \"cell\": {\"a\": 4.842, \"c\": 13.731}, \"sites\": [[\"Cr\", \"12c\", 0, 0, 0.1563], [\"O\", \"18e\", 0.3153, 0, 0.25]]} Neighbours: Cr has 6 O (3 at 1.94 and 3 at 2.00 Å) [CrO₆ octahedron, angles 83 to 96°]. O has 4 Cr (2 at 1.94 and 2 at 2.00 Å). The shortest Cr–Cr distance is 2.57 Å.", "Stability: no mode is imaginary at the wavevectors that were calculated, and the interpolation finds none between them, though it can miss a weak instability to a uniform strain.", "At Γ the optical modes are at 234 (×2), 250, 264, 302 (×2), 310 (×2), 372 (×2), 387, 401, 426 (×2), 452, 502 (×2), 513 (×2), 516, 535, 576, 599 (×2), 625 (×2) and 643 cm⁻¹. That is without the field of a longitudinal wave, with which the highest is 667 cm⁻¹. No mode elsewhere is higher.", "On the zone's boundary, where a wave doubles the cell, the lowest mode at each point is 121 cm⁻¹ at q = (0, 1/2, 1), 164 cm⁻¹ at q = (1/2, 0, 1/2) and 181 cm⁻¹ at q = (0, 0, 3/2). The softest has 72% of its kinetic energy on Cr and 28% on O. Here q is in the reciprocal axes of the conventional cell.", "Branches, with each element's share of their kinetic energy: 18 from 0 to 452 cm⁻¹ (60% Cr, 40% O); 12 from 497 to 667 cm⁻¹ (89% O, 11% Cr). The gap between them is 45 cm⁻¹ wide, and the frequency of its upper edge is 1.10 times that of its lower edge.", "The mean frequency is 406 cm⁻¹. By element it is 293 for Cr and 481 for O. At 298 K the root-mean-square displacement along one axis, averaged over all directions, is 0.057 Å for Cr and 0.065 Å for O. On a superlattice under 10 Å across they may be off by 5% or more, since it has few of the long waves on which they rest.", "The zero-point energy is 75.5 meV per atom, and the vibrational free energy, with it, is 58 meV per atom at 298 K, −12 at 600 K and −159 at 1000 K. At 298 K the entropy is 14.5 and the heat capacity at constant volume 18.0 J/(K·mol of atoms), which is 72% of 3R. These leave out anharmonicity, thermal expansion and the spins' part.", "Along (ζ, 0, 0), ζ = 0: 0 (×3), 234 (×2), 250, 264, 302, 302, 310 (×2), 372 (×2), 387, 401, 426, 426, 452, 502 (×2), 513, 516, 535, 560, 576, 599 (×2), 625, 643, 667; ζ = 3/4*: 118, 152, 205, 207, 230, 241, 248, 262, 272, 295, 322, 331, 386, 398, 404, 413, 430, 438, 499, 511, 517, 523, 538, 563, 591, 606, 608, 625, 638, 642; ζ = 3/2: 121, 165, 165, 192, 198, 220, 221, 259, 280, 297, 359, 369, 386, 392, 407, 417, 429, 433, 501, 506, 509, 544, 544, 544, 579, 585, 621, 624, 637, 645.", "Along (ζ, ζ, 0), ζ = 0: as above; ζ = 1/3*: 152, 166, 182, 192, 201, 219, 234, 256, 307, 311, 324, 335, 379, 393, 404, 414, 437, 438, 505, 506, 520, 523, 548, 551, 581, 588, 624, 629, 632, 641; ζ = 1/2: 121, 165, 165, 192, 198, 220, 221, 259, 280, 297, 359, 369, 386, 392, 407, 417, 429, 433, 501, 506, 509, 544, 544, 544, 579, 585, 621, 624, 637, 645.", "Along (0, 0, ζ), ζ = 0: 0 (×3), 234 (×2), 250, 264, 302 (×2), 310 (×2), 372 (×2), 401, 401, 426 (×2), 452, 502 (×2), 513 (×2), 516, 576, 599 (×2), 625 (×2), 632, 643; ζ = 3/4*: 96 (×2), 144, 240 (×2), 246, 260, 265 (×2), 319 (×2), 362, 382 (×2), 407, 422 (×2), 443, 503 (×2), 514 (×2), 529, 571, 602 (×2), 621 (×2), 635, 645; ζ = 3/2: 181 (×4), 249 (×2), 270 (×2), 290 (×4), 407 (×4), 421 (×2), 509 (×4), 555 (×2), 611 (×4), 641 (×2)."]}, "run_times": {"this_calculation": ["PBEsol single point, 3 runs (10 atoms, spin-polarised): from 12 s (98 k-points) to 14 s (400 k-points) on 4 vCPUs (Intel Xeon), summing to 39 s.", "PBEsol single point, 25 runs (spin-polarised): from 18 s (10 atoms, 400 k-points) to 3.4 min (20 atoms, 200 k-points) on 16 vCPUs (Intel Xeon), summing to 33 min.", "PBEsol relaxation (10 atoms, 98 k-points, spin-polarised, 5 steps): 18 s on 4 vCPUs (Intel Xeon).", "PBEsol single point with band energies, 2 runs (10 atoms, 432 k-points, spin-polarised): 22 s (bands at 47 k-points) and 25 s (bands at 92 k-points) on 4 vCPUs (Intel Xeon).", "PBEsol DFPT permittivity and Born charges with their ground state (10 atoms, 245 k-points, 384-point k-mesh for the field's response in a reduced basis, spin-polarised): 3.7 min on 16 vCPUs (Intel Xeon).", "phonopy, phonon spectrum and thermal properties from given force constants (10 atoms): 4 s on 4 vCPUs (AMD EPYC).", "phonopy, phonon dispersion from given force constants (10 atoms): 2 s on 4 vCPUs (AMD EPYC).", "Together these used 10 vCPU-hours."]}}